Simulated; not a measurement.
{"formula": "FeH2Cl2", "space_group": "Cccm", "property": "relaxed structure and formation energy", "method": {"name": "r²SCAN+U+rVV10 (U = 2.5 eV on Fe)", "program": "dft", "known_error": "On oxides and halides with a U in our tests, it missed measured formation enthalpies by 0.03 eV per atom and volumes by 2% on average. Its competing phases and elements may have used any of our builds. Put on one zero, their energies agreed within 0.13 meV per atom in nine of ten, but about one magnetic run in fifty ended in another state."}, "notes": ["The hull is built from a list of measured and predicted phases of these elements, in the same method. Most of those were relaxed by a learned potential and then loosely by DFT, which in a few left the potential's cell as it was.", "The energies of the metals with a U, and of O₂, F₂ and Cl₂, each have a shift that is fitted to measured formation enthalpies.", "The formation energy leaves out zero-point energy, which matters with so much hydrogen.", "The formation energy is relative to Fe's fitted energy, H₂ molecules and Cl₂'s fitted energy.", "Our list of phases has no other structure of this formula, so none was compared.", "Its gap is called direct or indirect in the zone of the magnetic cell, which is twice as large as the crystal's primitive cell and folds its bands.", "In our tests on five chlorides and bromides, the gap in r²SCAN with a U was up to 1.5 eV too narrow.", "r²SCAN+U+rVV10 can choose the wrong magnetic order, or give one to a crystal that really has none."], "caution": "Some of these results are doubtful; see the notes after them.", "structure": {"cell": {"a": 5.355, "b": 5.513, "c": 12.793}, "sites": [["Fe", "4a", 0, 0, 0.25], ["H", "8l", 0.199, 0.296, 0], ["Cl", "8k", 0.25, 0.25, 0.3518]], "relaxed_in": "r²SCAN+U+rVV10 (U = 2.5 eV on Fe)", "before_relaxation": {"source": "a calculated one from the Alexandria database", "space_group": "C2/c", "cell": {"a": 5.368, "b": 5.317, "c": 14.616, "beta": 90.59}, "sites": [["Fe", "4e", 0, 0.0203, 0.25], ["H", "8f", 0.2077, 0.3044, 0.9946], ["Cl", "8f", 0.2467, 0.2309, 0.6602]]}}, "values": {"formation_energy_eV_per_atom": -0.671, "energy_above_hull_meV_per_atom": 59, "band_gap_eV": 2.84, "gap_is_direct": false, "least_direct_gap_eV": 2.9, "density_g_per_cm3": 2.26, "volume_Å3_per_atom": 18.88, "magnetic_order": "antiferromagnetic", "kind_of_order_is_decided_in_this_method": true, "net_moment_μB_per_formula_unit": 0.0, "dimensions_of_bonding": 2, "is_polar": false, "nearest_neighbours_Å": {"H–H": 0.75, "Fe–Cl": 2.32}, "neighbours": {"Fe": "4 Cl at 2.32 Å [FeCl₄ tetrahedron]", "H": "1 H at 0.75 Å", "Cl": "2 Fe at 2.32 Å (112° apart)"}, "shortest_distances_of_other_pairs_Å": {"Fe–Fe": 3.84}, "lowest_mixture_of_other_formulas": [{"formula": "FeCl2", "space_group": "C2/m", "share_of_atoms": 0.6, "formation_energy_eV_per_atom": -1.217, "structure_is_from": "the Materials Project"}, {"formula": "H2", "share_of_atoms": 0.4}], "energy_above_that_mixture_meV_per_atom": 59}, "notes_on_the_results": {"notes": ["DFT reaches this structure both by itself and after a learned potential has taken the relaxation's first steps. No distortion of lower symmetry was looked for, except any that an order of spins or orbitals brings, so the crystal may be unstable against one.", "The crystal's relaxation began in space group C2/c with 10 atoms in the primitive cell, and ended within 0.03 Å of the higher symmetry of space group Cccm.", "Through its 4 Cl, Fe shares corners with 4 Fe (Fe–Cl–Fe 112°).", "The strongest bonds, judged by their lengths, form layers and separate H₂ groups, and the shortest contact between those is H–Cl at 3.07 Å. Between atoms other than H it is Cl–Cl at 3.79 Å.", "Occupations of the d shells' natural orbitals, out of 1 for each spin, with U = 2.5 eV on Fe: Fe, majority 1.00 × 3, 0.99 × 2 and minority 0.99, 0.11, 0.09, 0.06, 0.05.", "The electrons with a U may settle in several states, and this is the lowest that a search found in this cell."]}, "run_times": {"relaxation_and_ground_state": ["The learned potential PET-OMat, first guess at the structure, which DFT may not use (10 atoms): 11 s on 4 vCPUs (AMD EPYC).", "r²SCAN+U+rVV10 single point, 12 runs (spin-polarised): from 8 s to 22 s (both of those: 10 atoms, 50 k-points) on 4 vCPUs (Intel Xeon), summing to 2.8 min.", "r²SCAN+U+rVV10 single point, 14 runs (spin-polarised, light settings): from 6 s to 23 s (both of those: 20 atoms, 24 k-points) on 16 vCPUs, summing to 2.6 min.", "r²SCAN+U+rVV10 search for the lowest filling of the orbitals, 3 runs (spin-polarised, light settings): from 39 s (20 atoms, 8 k-points) to 2.2 min (10 atoms, 15 k-points) on 4 vCPUs (Intel Xeon), summing to 4.7 min.", "r²SCAN+U+rVV10 relaxation, 10 runs (spin-polarised): from 8 s (10 atoms, 32 k-points, 2 steps) to 31 s (10 atoms, 36 k-points, 11 steps) on 16 vCPUs, summing to 2.7 min.", "r²SCAN+U+rVV10 single point (10 atoms, 50 k-points, light settings): 22 s on 4 vCPUs (Intel Xeon).", "r²SCAN+U+rVV10 single point with band energies, 2 runs (20 atoms, 100 k-points, spin-polarised): 13 s (bands at 19 k-points) and 25 s (bands at 51 k-points) on 16 vCPUs (Intel Xeon).", "Together these used 2.1 vCPU-hours."]}}